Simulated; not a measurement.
{"material": "amorphous Si₅₆Y₃₆Al₈ oxide", "family": "silicate glasses and oxynitrides", "design": {"base": "Si", "second": "Y", "second_percent": 36, "third": "Al", "third_percent": 8, "fourth": null, "fourth_percent": 0, "nitrogen": 0}, "nominal_atomic_percent": {"Al": 2.88, "O": 64.03, "Si": 20.14, "Y": 12.95}, "method": "One cell of this glass, which learned potentials quenched from the melt and DFT then relaxed. One cell's values scatter about the glass's. Springs kept the hot anions from pairing. So fast a quench leaves more disorder than a real glass has, and the composition may really crystallise or unmix. VASP then calculated the cells in r²SCAN+rVV10 at one k-point, without spin. A cell counts as relaxed if no force is over 0.15 eV/Å. A learned potential proposes how the ions follow a strain or a field, and directions in which it slides are pinned. That can leave one cell's modulus a fifth too high. The moduli are Voigt's averages, an upper bound. Neighbours are counted within 1.32 times the cation's usual distance to its three nearest anions, and their means are over the cations. The mean bond length averages each kind of bond's median. The formation energy is from the elements' crystals and molecules, whose runs had their own cutoff and k-meshes, with no correction. The electrons' responses are plain r²SCAN's. The spectrum is of independent electrons on a finer mesh, with the empty bands raised by HSE06's shift. Tauc's line is fitted where α is 30,000 to 200,000 per cm, and no gap is given where it ends well below the cells' lowest transitions. The index is at 633 nm, from ε∞ in a finite field, with that spectrum's dispersion.", "check_against_measurements": {"summary": "Against measurements on dense films and bulk glasses of oxides and oxynitrides, this method's mean error, and its root-mean-square error in a change, were: density 1% low and 5% (45 cases); Young's modulus 18% low and 21% (29 cases); index 1% high and 3% (34 cases); dielectric constant κ 3% low and 37% (76 cases); Tauc gap 13% low and 23% (31 cases, and 1 with no value). Over amorphous materials of all sorts, they were 1% high and 2% for 50 bond lengths, and 1% high and 13% for 53 coordination numbers. No formation energy or thermal conductivity was compared.", "properties": {"density": {"bar": "met", "least_change_taken_as_resolved": "12%"}, "Young's modulus": {"bar": "missed, with an error in a change of 21% (23% among films), against a bar of 11% and 64% for predicting no change", "least_change_taken_as_resolved": "26%"}, "refractive index": {"bar": "missed, with an error in a change of 4.1% among films, against a bar of 3.5% and 19% for predicting no change", "least_change_taken_as_resolved": "7%"}, "dielectric constant κ": {"bar": "missed, with an error in a change of 37% (45% among films), against a bar of 15% and 90% for predicting no change", "least_change_taken_as_resolved": "57%"}, "Tauc gap": {"bar": "missed, with an error in a change of 23%, against a bar of 9% and 39% for predicting no change", "least_change_taken_as_resolved": "26%"}, "mean bond length": {"bar": "missed, with an error in a change of 2.7% among films, against a bar of 2% and 22% for predicting no change", "least_change_taken_as_resolved": "4%"}, "mean coordination number": {"bar": "missed, with an error in a change of 13% (15% among films), against a bar of 10% and 69% for predicting no change", "least_change_taken_as_resolved": "17%"}}}, "atoms_in_the_cell": {"Al": 3, "O": 64, "Si": 20, "Y": 13}, "density_g_per_cm3": 3.27, "youngs_modulus_gpa": 76.065, "mean_coordination": 4.778, "mean_bond_length_angstrom": 1.945, "formation_energy_ev_per_atom": -3.296, "bulk_modulus_gpa": 50.804, "shear_modulus_gpa": 30.415, "failures": [], "structure_from_the_learned_potential": {"cubic_cell_side_angstrom": 11.34, "positions_angstrom": {"Al": [[5.689, 6.997, 5.196], [2.967, 6.665, 3.126], [1.649, 9.349, 1.598]], "O": [[9.424, 2.643, 9.894], [1.277, 8.025, 0.566], [3.726, 0.491, 6.077], [4.141, 2.027, 0.788], [10.21, 6.923, 4.491], [2.188, 9.368, 8.027], [1.679, 5.837, 10.524], [8.161, 5.716, 3.097], [9.583, 6.884, 1.082], [4.919, 9.945, 8.189], [0.414, 9.904, 2.749], [0.263, 4.972, 5.294], [6.659, 2.756, 0.34], [5.088, 6.81, 6.78], [6.032, 1.086, 2.347], [2.159, 7.213, 6.717], [2.853, 8.618, 2.662], [5.358, 8.944, 1.821], [1.527, 4.058, 8.428], [4.553, 7.547, 3.93], [0.886, 0.754, 7.885], [11.307, 0.064, 11.116], [3.599, 7.661, 10.603], [2.174, 0.251, 3.934], [1.664, 1.982, 11.28], [6.137, 0.284, 11.287], [7.5, 8.403, 0.506], [7.167, 3.281, 3.153], [2.631, 9.476, 5.445], [6.594, 5.026, 10.391], [7.269, 7.678, 5.108], [3.333, 3.846, 10.473], [2.198, 10.859, 0.927], [10.61, 5.052, 2.664], [1.261, 6.679, 3.459], [5.922, 5.238, 4.519], [10.024, 9.081, 11.105], [6.4, 9.966, 5.998], [9.7, 1.644, 7.038], [5.935, 7.284, 9.423], [4.753, 2.902, 3.91], [9.55, 11.007, 9.233], [3.509, 5.613, 8.582], [7.734, 6.265, 7.799], [10.935, 11.323, 4.669], [7.12, 3.407, 8.262], [8.511, 4.57, 0.773], [5.966, 5.278, 1.504], [3.697, 1.422, 9.573], [7.994, 9.713, 3.615], [6.734, 1.35, 4.897], [7.446, 9.043, 8.254], [7.01, 0.349, 7.953], [8.996, 9.57, 5.954], [0.166, 9.009, 6.258], [8.167, 4.274, 5.388], [4.492, 10.345, 3.907], [10.124, 4.607, 7.911], [3.284, 6.364, 1.392], [8.646, 7.178, 9.894], [0.452, 1.107, 2.197], [3.295, 5.203, 4.242], [4.312, 4.086, 6.315], [8.707, 11.255, 0.323]], "Si": [[1.711, 8.763, 6.589], [5.653, 1.534, 0.799], [2.451, 4.812, 9.528], [3.207, 2.263, 10.811], [4.516, 4.267, 4.728], [2.391, 6.976, 0.129], [4.368, 8.976, 3.077], [6.407, 10.21, 7.625], [9.257, 5.527, 1.902], [7.612, 9.284, 5.16], [1.099, 0.682, 0.745], [7.411, 7.528, 8.796], [6.148, 2.078, 3.649], [7.417, 4.626, 4.002], [11.33, 5.855, 3.943], [3.274, 10.889, 4.899], [6.836, 4.387, 0.527], [9.935, 10.671, 10.765], [0.639, 0.084, 3.458], [8.95, 7.916, 11.34]], "Y": [[7.727, 2.147, 6.605], [9.461, 5.778, 6.309], [5.477, 7.114, 0.369], [3.921, 7.933, 8.389], [8.663, 4.594, 9.471], [3.001, 0.123, 8.047], [11.09, 2.571, 8.462], [10.516, 10.989, 7.074], [7.144, 10.309, 1.625], [7.843, 1.137, 9.896], [5.634, 5.046, 8.119], [2.218, 5.128, 6.482], [10.359, 9.101, 4.29]]}}, "structure_relaxed_by_dft": {"cubic_cell_side_angstrom": 11.275, "positions_angstrom": {"Al": [[5.652, 6.942, 5.163], [2.949, 6.625, 3.123], [1.624, 9.318, 1.58]], "O": [[9.384, 2.62, 9.881], [1.237, 7.988, 0.568], [3.708, 0.557, 6.04], [4.094, 1.991, 0.833], [10.134, 6.851, 4.459], [2.148, 9.293, 8.003], [1.639, 5.78, 10.482], [8.118, 5.701, 3.069], [9.572, 6.838, 1.069], [4.88, 9.893, 8.14], [0.383, 9.878, 2.713], [0.285, 4.921, 5.274], [6.594, 2.74, 0.334], [5.052, 6.755, 6.745], [6.034, 1.051, 2.327], [2.156, 7.155, 6.636], [2.82, 8.593, 2.645], [5.323, 8.9, 1.797], [1.542, 3.984, 8.407], [4.515, 7.517, 3.914], [0.892, 0.732, 7.825], [11.238, 0.116, 11.007], [3.553, 7.615, 10.537], [2.143, 0.294, 3.906], [1.636, 2.036, 11.214], [6.079, 0.265, 11.187], [7.478, 8.337, 0.494], [7.165, 3.248, 3.141], [2.611, 9.471, 5.436], [6.543, 5.023, 10.344], [7.235, 7.613, 5.065], [3.377, 3.847, 10.437], [2.17, 10.836, 0.919], [10.568, 4.98, 2.645], [1.244, 6.663, 3.439], [5.889, 5.198, 4.487], [10.0, 9.037, 11.021], [6.335, 9.886, 5.939], [9.651, 1.651, 7.014], [5.895, 7.255, 9.366], [4.747, 2.857, 3.864], [9.485, 10.951, 9.145], [3.479, 5.583, 8.53], [7.677, 6.206, 7.749], [10.845, 11.273, 4.648], [7.088, 3.338, 8.292], [8.457, 4.536, 0.766], [5.912, 5.247, 1.528], [3.674, 1.411, 9.539], [7.955, 9.645, 3.566], [6.729, 1.303, 4.879], [7.41, 8.997, 8.193], [6.969, 0.354, 7.877], [8.934, 9.514, 5.91], [0.148, 8.93, 6.207], [8.128, 4.269, 5.379], [4.462, 10.324, 3.873], [10.101, 4.583, 7.902], [3.25, 6.318, 1.393], [8.619, 7.13, 9.815], [0.409, 1.15, 2.175], [3.277, 5.159, 4.216], [4.316, 4.021, 6.285], [8.657, 11.197, 0.311]], "Si": [[1.693, 8.703, 6.551], [5.609, 1.502, 0.794], [2.447, 4.775, 9.494], [3.195, 2.268, 10.775], [4.498, 4.214, 4.693], [2.353, 6.934, 0.14], [4.335, 8.945, 3.057], [6.363, 10.155, 7.562], [9.221, 5.483, 1.888], [7.561, 9.219, 5.108], [1.069, 0.726, 0.729], [7.369, 7.483, 8.737], [6.151, 2.037, 3.631], [7.388, 4.607, 3.981], [0.0, 5.796, 3.923], [3.255, 10.875, 4.87], [6.777, 4.365, 0.539], [9.875, 10.626, 10.675], [0.607, 0.12, 3.433], [8.931, 7.864, 11.259]], "Y": [[7.698, 2.165, 6.566], [9.436, 5.765, 6.313], [5.441, 7.07, 0.36], [3.892, 7.881, 8.337], [8.636, 4.566, 9.452], [2.987, 0.115, 8.008], [11.044, 2.523, 8.458], [10.443, 10.922, 7.018], [7.112, 10.241, 1.595], [7.768, 1.166, 9.812], [5.61, 4.992, 8.094], [2.216, 5.056, 6.454], [10.3, 9.025, 4.252]]}}, "run_times": ["melt and quench on the learned potential PET-MAD-S 1.6 (with VASP's single points, to correct its pressure), 6 runs (100 to 103 atoms): 6,414 to 7,194 s each on 4 vCPUs (AMD EPYC).", "r²SCAN+rVV10 relaxation in VASP, 6 runs (100 to 103 atoms): 290 to 857 s each on 16 vCPUs (AMD EPYC).", "r²SCAN response to a field in VASP, 4 runs (100 atoms): 995 to 1,734 s each on 16 vCPUs (AMD EPYC, Intel Xeon).", "r²SCAN+rVV10 force constants in VASP, 4 runs (100 atoms): 445 to 740 s each on 16 vCPUs (AMD EPYC).", "r²SCAN+rVV10 elastic constants in VASP, with no result: 1,531 s on 16 vCPUs (AMD EPYC).", "HSE06 levels in VASP, 4 runs (100 atoms): 155 to 245 s each on 16 vCPUs (AMD EPYC).", "r²SCAN optical spectrum in VASP, 4 runs (100 atoms): 671 to 1,006 s each on 16 vCPUs (AMD EPYC).", "r²SCAN+rVV10 elastic constants in VASP, 5 runs (100 to 103 atoms): 727 to 1,277 s each on 16 vCPUs (AMD EPYC)."]}